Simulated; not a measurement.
{"formula": "Sr5Ag4In", "space_group": "P4/mmm", "property": "electric field gradients and quadrupole couplings", "method": {"name": "r²SCAN", "program": "dft", "known_error": "In our tests on 74 crystals, 83 quadrupole couplings of various elements lay typically 10% from the measured ones, and within 25% four times in five, though small ones can be far off."}, "notes": ["The gradients are for atoms at rest. Vzz is the tensor's principal value of largest size. A coupling is the size of eQVzz/h, for the isotope's tabulated quadrupole moment Q (Stone, IAEA, INDC(NDS)-0833, 2021). A site's number counts its element's sites in the structure's order.", "Spin–orbit coupling is left out, which can move the gradients at and beside In. In our tests it moved some heavy elements' by next to nothing, and Bi's in Bi₂Se₃ by over half."], "structure": {"cell": {"a": 3.916, "c": 19.826}, "sites": [["Sr", "1a", 0, 0, 0], ["Sr", "2g", 0, 0, 0.1951], ["Sr", "2g", 0, 0, 0.3925], ["Ag", "2h", 0.5, 0.5, 0.0967], ["Ag", "2h", 0.5, 0.5, 0.2935], ["In", "1d", 0.5, 0.5, 0.5]], "relaxed_in": "r²SCAN", "starting_structure": "a calculated one from the Alexandria database"}, "values": {"sites": {"Sr1": {"Vzz_1e21_V_per_m2": 0.59, "asymmetry": 0.0, "isotope": "87Sr", "quadrupole_coupling_size_MHz": 4.36, "highest_NQR_line_MHz": 0.726}, "Sr2": {"Vzz_1e21_V_per_m2": null}, "Sr3": {"Vzz_1e21_V_per_m2": null}, "Ag1": {"Vzz_1e21_V_per_m2": 1.23, "asymmetry": 0.0}, "Ag2": {"Vzz_1e21_V_per_m2": -1.22, "asymmetry": 0.0}, "In": {"Vzz_1e21_V_per_m2": -11.6, "asymmetry": 0.0, "Vzz_axis": "along c", "isotope": "115In", "quadrupole_coupling_size_MHz": 217, "highest_NQR_line_MHz": 36.2}}}, "ground_state": {"method": "r²SCAN", "program": "dft", "energy_above_hull_meV_per_atom": 53, "magnetic_order": "none"}, "notes_on_the_results": {"notes": ["In 10²¹ V/m², Vzz comes out as −0.04 (asymmetry 0.00) at Sr2 and +0.15 (asymmetry 0.00) at Sr3. That isn't given as a value, since it changes much with the k-points.", "By Löwdin's projections, In's p orbital along the axis of Vzz holds 0.93 electrons, and the two across it 0.66 each on average. These counts move charge from anions to cations, so they compare only between sites with like neighbours, and to about 0.03 electron. In our tests such counts followed large changes of a gradient, but not always those of about 10%.", "At Sr1, Ag1 and Ag2, a coarser mesh of k-points may change the gradient by up to a quarter, or by 0.04 × 10²¹ V/m² where it is small."]}, "run_times": {"this_property": ["r²SCAN single point with electric field gradients, 2 runs (10 atoms): 8 s (676 k-points) and 22 s (1,350 k-points) on 16 vCPUs (AMD EPYC).", "r²SCAN single point (10 atoms, 324 k-points): 44 s on 4 vCPUs (AMD EPYC).", "Together these used 11 vCPU-minutes."]}}